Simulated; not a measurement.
{"property": "migration barrier of a dopant or an impurity", "host": "CaF2", "host_structure": "fluorite-type", "guest": "Pt", "defect": "interstitial Pt", "charge": 0, "unpaired_electrons": 0, "choice_of_charge": "A rough first look in r²SCAN tried the charges +2, +1 and 0. This one was taken as the lowest of those over part of the gap. It needn't be the stable one at a given Fermi level.", "definition": "The highest point of the lowest path that was found on which the guest can travel without end in at least one direction, counted from the defect's lowest form (a form is a relaxed local minimum), at a fixed charge and spin. As for diffusion in equilibrium, the path needn't pass through that form, though a guest that starts there has to get out of it first. The guest may take a host atom's site while that atom stays beside it (within 3.3 Å for the lowest form, unless the path has a lower one, and about 4.7 Å on the way, or 0.3 Å more in the larger cell). It leaves out the energy to form the defect, and any trapping at others.", "method": "Plane-wave PAW DFT in our DFT code, on the host's r²SCAN lattice, with the supercell fixed and all atoms free. Forms were relaxed from many starts and joined by climbing-image elastic bands, in r²SCAN at 420 eV, in 81 sites with one mean-value k-point. The search then went on from its low forms and hops in 324 sites with the Γ point. In all it took 121 relaxations and 96 bands in r²SCAN. r²SCAN's barrier is from single points on the deciding structures, at 520 eV with one mean-value k-point. HSE06's adds to each of those the change from r²SCAN to HSE06 in the 81-site cell, where both relaxed the forms and the bands. HSE06 had no search of its own. The barrier has no spin polarisation. Single points at 420 eV, with the searches' k-points, then tested the lowest form and the highest saddle against r²SCAN's triplet and, if that lay under 2.5 eV above, against a start with opposite spins. Warnings about magnetism can come from those. There is no zero-point, thermal, spin–orbit or added dispersion term.", "known_errors": "Against measured barriers of interstitials, r²SCAN missed 13 in covalent semiconductors, mostly silicon, by 0.11 eV on average (at worst 0.75 too low); 5 of H, Li and He in TiO₂, SnO₂ and In₂O₃ by 0.42 eV on average (at worst 1.15 too low); and 10 loosely measured ones, most in nitrides, by 0.43 eV on average (at worst 1.15 too low). HSE06 did about as well. None was of a halogen or in HfO₂, ZrO₂ or Al₂O₃, and a measured barrier can include trapping or be along a harder direction. The search can miss a lower form or path. A second one, with other random starts and twice the effort, moved 3 of 97 barriers by over 0.1 eV. VASP, on the same structures, came within 0.02 eV of 18 r²SCAN barriers of closed-shell defects in hosts with a gap, on average, and 0.11 at worst.", "migration_barrier_eV": {"r2SCAN": 0.84, "HSE06": 0.83}, "r2SCAN_barrier_is_for_travel": "in all three dimensions", "directions": {"about": "These are r²SCAN's as relaxed, and those by extent count from form A. Directions and planes are in the conventional cell, and stand for their equivalents, which together may span more dimensions than one path does. All but the lowest had a lighter search, and so are upper bounds.", "r2SCAN_barriers_by_extent_of_travel_eV": {"in all three dimensions": 0.84}}, "path": {"about": "Structures and energies here are r²SCAN's as relaxed, before the final single points, and energies count from form A. A letter stands for all of a form's copies by symmetry, and a hop may be taken either way. Up to five of the lowest forms are listed, with those on the path. Other atoms than those named may lie well off their sites.", "forms": {"A": {"r2SCAN_energy_eV": 0.0, "is": "Pt between the sites. Nearest to the guest are 2 F at 1.98 Å."}, "B": {"r2SCAN_energy_eV": 0.58, "is": "Pt between the sites. Nearest to the guest are 2 F at 2.00 to 2.07 Å."}, "C": {"r2SCAN_energy_eV": 0.64, "is": "Pt between the sites. Nearest to the guest are 2 F at 2.10 Å."}, "D": {"r2SCAN_energy_eV": 0.68, "is": "Pt between the sites. Nearest to the guest are 2 F at 2.02 Å and 1 Ca at 2.51 Å."}, "E": {"r2SCAN_energy_eV": 0.91, "is": "Pt between the sites. Nearest to the guest are 8 F at 2.49 to 2.52 Å and 6 Ca at 2.82 Å."}}, "hops": [{"hop": 1, "between": ["B", "A"], "largest_moves": "Pt by 1.2 Å", "r2SCAN_energies_along_it_eV": [0.58, 0.62, 0.84, 0.21, 0.0], "is_the_highest": true, "its_moments_or_occupations_change_on_the_way": true}, {"hop": 2, "between": ["B", "D"], "largest_moves": "F by 2.1 Å", "r2SCAN_energies_along_it_eV": [0.58, 0.61, 0.68, 0.7, 0.69, 0.68, 0.68]}], "a_sequence_of_hops_that_repeats": [1, 2, 2, 1], "at_the_highest_saddle": "Nearest to the guest are 1 F at 2.03 Å and 2 F at 2.35 to 2.46 Å."}, "r2SCAN_as_relaxed_by_sites_in_the_supercell_eV": {"81": 0.69, "324": 0.84, "81, for the larger cell's form and saddle": 0.69}, "structures": {"about": "The cells are the host's r²SCAN ones. The atoms are those within 4.5 Å of the guest, in Å from it, as r²SCAN relaxed them. The saddle needn't lie beside the lowest form.", "space_group": "Fm-3m (225)", "conventional_cell_ang": [[5.439, 0.0, 0.0], [0.0, 5.439, 0.0], [0.0, 0.0, 5.439]], "supercell_ang": [[0.0, 0.0, 16.316], [16.316, 0.0, 0.0], [0.0, 16.316, 0.0]], "lowest_form": ["Pt 0.00 0.00 0.00", "F -0.46 -1.87 -0.46", "F 0.45 1.88 0.45", "Ca -1.78 -0.01 -1.78", "Ca 1.79 0.05 1.78", "F 0.15 -1.42 2.72", "F 2.73 -1.42 0.15", "F -2.71 1.46 -0.15", "F -0.15 1.46 -2.72", "F -2.91 -1.29 -0.15", "F -0.15 -1.29 -2.91", "F 0.16 1.33 2.91", "F 2.91 1.33 0.15", "Ca -1.36 -2.76 1.40", "Ca 1.40 -2.76 -1.36", "Ca 1.37 2.79 -1.39", "Ca -1.39 2.79 1.37", "F -2.66 -1.35 2.67", "F 2.67 -1.35 -2.66", "F -2.66 1.38 2.67", "F 2.67 1.38 -2.67", "F 0.05 -4.20 0.05", "F -0.04 4.22 -0.04", "Ca -4.05 0.03 1.30", "Ca 1.30 0.03 -4.05", "Ca -1.30 0.00 4.05", "Ca 4.05 0.00 -1.30", "F 2.93 -1.42 2.93", "F -2.93 1.46 -2.93", "F -2.94 -1.46 -2.94", "F 2.95 1.49 2.95"], "highest_saddle": ["Pt 0.00 0.00 0.00", "F 1.64 1.19 -0.12", "F -2.11 0.31 0.99", "F -1.36 -1.97 0.57", "Ca -0.42 -0.67 2.41", "F 1.42 -2.22 0.40", "Ca -0.21 2.43 -1.10", "F 0.99 0.97 -2.51", "Ca 2.66 -0.72 -0.88", "F -1.73 0.90 -2.17", "F 1.18 -1.92 -2.29", "Ca -3.04 -0.55 -0.88", "F -1.61 -1.91 -2.18", "Ca -0.15 -3.31 -0.86", "F 1.13 0.77 3.20", "Ca -0.25 -0.56 -3.57", "Ca 2.51 2.14 1.83", "F 1.09 3.60 0.48", "F -1.64 3.39 0.44", "F -1.67 0.82 3.48", "F 1.12 -2.03 3.30", "F 3.96 0.72 0.55", "Ca -3.03 2.14 1.90", "F -1.74 -2.08 3.42", "F 1.18 3.66 -2.32", "F 4.00 -2.00 0.52"]}, "warnings_in_any_run_including_those_set_aside": {"cutoff_below_recommended": "The cutoff of 420 eV is below the recommended 500 eV.", "changed_orbitals": "An atom's p, d or f electrons moved to other orbitals or atoms between two SCF runs.", "neb_electronic_states": "The barrier may be based on energies from two different electronic states.", "neb_end_point": "The last end point is at least 0.056 eV higher than another geometry on the same side of the energy maximum, so the barrier from this end point is underestimated.", "lost_moment": "An atom or the cell lost its initial magnetic moment."}, "run_times": ["a first look at one charge, with several r²SCAN relaxations side by side, in our DFT code (82 atoms): 397 s on 16 vCPUs (AMD EPYC).", "a stretch of the search, which is many r²SCAN relaxations and elastic bands, in our DFT code, 3 runs (82 to 325 atoms): 1,944 to 6,328 s each on 16 vCPUs (AMD EPYC).", "r²SCAN single point, in our DFT code, 2 runs (82 atoms): 18 to 25 s each on 16 vCPUs (AMD EPYC).", "r²SCAN single point, at the higher cutoff and on the finer mesh, in our DFT code, 3 runs (325 atoms): 154 to 181 s each on 16 vCPUs (AMD EPYC).", "relaxations in r²SCAN and then in HSE06, in our DFT code (82 atoms): 75 s on 16 vCPUs (AMD EPYC).", "elastic bands in r²SCAN and then in HSE06, with their ends' relaxations, in our DFT code, 2 runs (82 atoms): 266 to 383 s each on 16 vCPUs (AMD EPYC).", "HSE06 single point, in our DFT code (82 atoms): 70 s on 16 vCPUs (AMD EPYC).", "r²SCAN single points that test a closed shell against spin-polarised states, in our DFT code (325 atoms): 557 s on 16 vCPUs (AMD EPYC).", "r²SCAN and HSE06 single points that test a closed shell against spin-polarised states, in our DFT code, 2 runs (82 atoms): 214 to 258 s each on 16 vCPUs (AMD EPYC)."]}